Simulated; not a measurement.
{"formula": "BiCrS2", "space_group": "P2/c", "property": "magnetic ground state among collinear orders", "method": {"name": "r²SCAN", "program": "dft", "known_error": "On metals of V to Ni other than oxides and halides in our tests, it told rightly whether a magnet has a net moment or is an antiferromagnet in 82 of 96, made strong magnets' net moments 14% too large on average, and gave moments to 13 of 22 that have no magnetic order. Its competing phases and elements may have used any of our builds. Put on one zero, their energies agreed within 0.13 meV per atom in nine of ten, but about one magnetic run in fifty ended in another state."}, "notes": ["The moments are spins alone, and a site's is that within a sphere whose radius is about 0.4 of its atom's shortest bond.", "The values with spin–orbit coupling rest on a further run, with no atom moved and the spins started along c. All the others leave it out.", "Plain r²SCAN's moments in the antiferromagnetic metals that we tested were about right where the measured ones are large, but 1 to 2 μB too high where those are about 2 μB or less. Plain r²SCAN also gives moments, small or large, to many metals that have no magnetic order.", "Without a U, r²SCAN can turn an insulating sulfide or selenide with moments into a metal, as r²SCAN did GaV₄S₈ in our tests, though most such metals had no gap in HSE06 either."], "caution": "Some of these results are doubtful; see the notes after them.", "values": {"magnetic_order": "antiferromagnetic", "kind_of_order_is_decided_in_this_method": true, "net_moment_μB_per_formula_unit": 0.0, "site_moments_μB": {"Cr": [2.74, -2.74], "S": [0.07, -0.07]}, "with_spin_orbit": {"sizes_of_spin_moments_μB": {"Cr": 2.74}}, "without_it_on_the_same_k_points": {"sizes_of_spin_moments_μB": {"Cr": 2.74}}, "list_of_orders": [{"order": "the ground state's order (spins opposed in none of the Cr–Cr pairs at 3.53 Å and all at 8.41 Å)", "energy_meV_per_magnetic_atom": -8.0}, {"order": "parallel spins", "energy_meV_per_magnetic_atom": 0}, {"order": "spins opposed in 1/3 of the Cr–Cr pairs at 3.53 Å and half at 8.41 Å", "energy_meV_per_magnetic_atom": 2.3}, {"order": "spins opposed in 2/3 of the Cr–Cr pairs at 3.53 Å and none at 8.41 Å", "energy_meV_per_magnetic_atom": 11.9}]}, "structure": {"cell": {"a": 8.421, "b": 3.516, "c": 6.125, "beta": 104.18}, "sites": [["Bi", "2e", 0, 0.1932, 0.25], ["Cr", "2f", 0.5, 0.7495, 0.25], ["S", "4g", 0.3437, 0.2464, 0.3646]], "relaxed_in": "r²SCAN", "starting_structure": "a calculated one from the Alexandria database"}, "ground_state": {"method": "r²SCAN", "program": "dft", "energy_above_hull_meV_per_atom": 0}, "notes_on_the_results": {"notes": ["By their coarse meshes of k-points, the list's energies can be several meV off.", "The crystal's relaxation began in space group C2/m with 8 atoms in the primitive cell, and didn't keep that symmetry.", "Spins are parallel out to 7.06 Å, and opposed in all of the Cr–Cr pairs at 8.41 Å and in all at 9.12 Å. The spins form alternating (100) layers, 8.2 Å apart.", "This is the lowest state found from 32 collinear starts. The list's distances and energies, per Cr, are from rougher runs with fewer k-points, on one structure close to the final one. With the two compared states relaxed and with the full k-points, this state lies 6.9 meV per Cr below parallel spins. The list leaves out further states.", "Parallel spins end 133 meV per Cr lower from a later start than from their first one, which may come from another structure, other moments or another filling of the orbitals."]}}